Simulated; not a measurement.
{"formula": "LaAgSnSe3", "space_group": "P2_1/m", "property": "Mössbauer parameters", "of": {"nucleus": "119Sn"}, "method": {"name": "r²SCAN+rVV10", "program": "dft", "known_error": "In our tests its isomer shifts missed 27 measured ones by 0.12 mm/s on average, and its splittings were typically a quarter off, and too large for tin(II)."}, "notes": ["The parameters are for atoms at rest. Velocities are for the γ ray of 23.87 keV. The splitting has the sign of eQVzz, for the excited level's tabulated quadrupole moment Q of −132 mb (Stone, IAEA, INDC(NDS)-0833, 2021).", "The isomer shift is against CaSnO₃ or SnO₂, from the density at the nucleus by a straight line that is fitted to the measured shifts of 27 sites. How well it ranks similar crystals hasn't been tested.", "Spin–orbit coupling is left out, which can move the gradients at and beside Sn. In our tests it moved some heavy elements' by next to nothing, and Bi's in Bi₂Se₃ by over half.", "The remaining notes are on the crystal's structure and ground state.", "r²SCAN+rVV10 puts Cu's and Ag's filled d levels too high, so such a compound's gap is typically 0.6 to 1.1 eV too narrow, and can close."], "structure": {"cell": {"a": 8.651, "b": 4.12, "c": 9.221, "beta": 102.32}, "sites": [["Ag", "2e", 0.0921, 0.25, 0.0822], ["La", "2e", 0.1768, 0.25, 0.7271], ["Sn", "2e", 0.663, 0.25, 0.6589], ["Se", "2e", 0.0909, 0.25, 0.3749], ["Se", "2e", 0.5882, 0.25, 0.3481], ["Se", "2e", 0.7578, 0.25, 0.0211]], "relaxed_in": "r²SCAN+rVV10", "starting_structure": "a calculated one from the Alexandria database"}, "values": {"sites": {"Sn": {"isomer_shift_mm_per_s": 3.85, "quadrupole_splitting_mm_per_s": 0.68, "Vzz_1e21_V_per_m2": -8.16, "asymmetry": 0.05, "Vzz_axis": "towards a neighbouring Se"}}}, "ground_state": {"method": "r²SCAN+rVV10", "program": "dft", "energy_above_hull_meV_per_atom": 82, "magnetic_order": "none"}, "notes_on_the_results": {"notes": ["By Löwdin's projections, Sn's valence shell holds 1.91 s and 1.70 p electrons, of which the p orbital along the axis of Vzz holds 0.62 electrons, and the two across it 0.54 each on average. These counts move charge from anions to cations, so they compare only between sites with like neighbours, and to about 0.03 electron. In our tests an imbalance of under 0.2 electron followed the gradient poorly. In a few test crystals an s electron was worth about +3.6 mm/s of shift, and a p electron −0.4."]}, "run_times": {"this_property": ["r²SCAN+rVV10 single point with electric field gradients (12 atoms, 120 k-points): 15 s on 16 vCPUs (AMD EPYC).", "r²SCAN+rVV10 single point (12 atoms, 120 k-points): 12 s on 16 vCPUs (AMD EPYC).", "Together these used 7.2 vCPU-minutes."]}}